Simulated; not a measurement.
{"formula": "YMgPd4Al2", "space_group": "R-3m", "property": "relaxed structure and formation energy", "method": {"name": "r²SCAN", "program": "dft", "known_error": "On alloys and other crystals with few anions or none in our tests, it missed measured formation enthalpies by 0.05 eV per atom and volumes by 1.5% on average. Its competing phases and elements may have used any of our builds. Put on one zero, their energies agreed within 0.13 meV per atom in nine of ten, but about one magnetic run in fifty ended in another state."}, "notes": ["A learned potential took the relaxation's first steps, and DFT finished it. No distortion of lower symmetry was looked for, except any that an order of spins or orbitals brings, so the crystal may be unstable against one.", "The hull is built from a list of measured and predicted phases of these elements, in the same method. Most of those were relaxed by a learned potential and then loosely by DFT, which in a few left the potential's cell as it was.", "In our tests the cohesive energies of 22 transition metals missed by 0.4 eV per atom on average, and a compound carries its elements' errors in proportion.", "The states at the Fermi level are averaged over about 0.1 eV.", "A label such as Pd1 counts that element's sites, in the structure's order.", "The formation energy is relative to hcp Y (ferromagnetic in r²SCAN, unlike the real metal; the moments lower that metal by about 40 meV per Y atom), hcp Mg, fcc Pd (ferromagnetic in r²SCAN, unlike the real metal; the moments lower that metal by about 10 meV per Pd atom) and fcc Al.", "Our list of phases has no other structure of this formula, so none was compared."], "values": {"formation_energy_eV_per_atom": -0.847, "energy_above_hull_meV_per_atom": 56, "cohesive_energy_eV_per_atom": 4.52, "band_gap_eV": 0.0, "states_at_fermi_level_per_eV_per_atom": 0.41, "unenhanced_sommerfeld_coefficient_mJ_per_K2_per_mol_of_atoms": 0.98, "density_g_per_cm3": 7.32, "volume_Å3_per_atom": 16.81, "magnetic_order": "none", "dimensions_of_bonding": 3, "is_polar": false, "nearest_neighbours_Å": {"Mg–Pd": 2.53, "Pd–Al": 2.61, "Y–Pd": 2.96}, "neighbours": {"Y": "8 Pd (6 at 2.96 and 2 at 3.15 Å) and 6 Al at 3.40 Å", "Mg": "8 Pd (2 at 2.53 and 6 at 2.69 Å) [cube]", "Pd1": "4 Al (3 at 2.66 and 1 at 2.77 Å), 3 Mg at 2.69 Å, 6 Pd (3 at 2.97 and 3 at 3.15 Å) and 1 Y at 3.15 Å", "Pd2": "1 Mg at 2.53 Å, 3 Al at 2.61 Å, 3 Y at 2.96 Å and 3 Pd at 2.97 Å", "Al": "7 Pd (3 at 2.61, 3 at 2.66 and 1 at 2.77 Å), 3 Mg at 3.10 Å and 3 Y at 3.40 Å"}, "lowest_mixture_of_other_formulas": [{"formula": "YPd3Al2", "space_group": "P6_3/mmc", "share_of_atoms": 0.6, "formation_energy_eV_per_atom": -0.964, "structure_is_from": "OQMD"}, {"formula": "Mg5Pd6Al", "space_group": "Immm", "share_of_atoms": 0.3, "formation_energy_eV_per_atom": -0.761, "structure_is_from": "Alexandria"}, {"formula": "YPd2Al", "space_group": "P6_3/mmc", "share_of_atoms": 0.1, "formation_energy_eV_per_atom": -0.962, "structure_is_from": "the Materials Project"}], "energy_above_that_mixture_meV_per_atom": 56}, "structure": {"cell": {"a": 4.353, "c": 24.592}, "sites": [["Y", "3a", 0, 0, 0], ["Mg", "3b", 0, 0, 0.5], ["Pd", "6c", 0, 0, 0.128], ["Pd", "6c", 0, 0, 0.3971], ["Al", "6c", 0, 0, 0.2404]], "relaxed_in": "r²SCAN", "before_relaxation": {"source": "a calculated one from the Alexandria database", "space_group": "R-3m", "cell": {"a": 4.394, "c": 24.631}, "sites": [["Y", "3a", 0, 0, 0], ["Mg", "3b", 0, 0, 0.5], ["Pd", "6c", 0, 0, 0.1272], ["Pd", "6c", 0, 0, 0.396], ["Al", "6c", 0, 0, 0.2409]]}}, "notes_on_the_results": {"notes": ["No lower state came from starting with parallel spins."]}, "run_times": {"relaxation_and_ground_state": ["The learned potential PET-MAD, first guess at the structure, which DFT may not use (8 atoms): 13 s on 4 vCPUs (AMD EPYC).", "r²SCAN single point, 5 runs (8 atoms): from 7 s (256 k-points, light settings) to 14 s (722 k-points) on 4 vCPUs (AMD EPYC), summing to 53 s.", "r²SCAN relaxation (8 atoms, 338 k-points, 8 steps): 10 s on 16 vCPUs (AMD EPYC).", "r²SCAN single point with band energies (8 atoms, 392 k-points, bands at 180 k-points): 8 s on 16 vCPUs (AMD EPYC).", "Together these used 9.2 vCPU-minutes."]}}